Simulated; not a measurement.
{"formula": "Ag2ScAlO4", "space_group": "P-3m1", "property": "lattice thermal conductivity", "of": {"temperature_K": 300}, "method": {"name": "the phonons' Boltzmann equation with three-phonon, four-phonon and isotope scattering, and wave-like tunnelling between branches, on forces from r²SCAN", "program": "The DFT code, phono3py 4.13 and FourPhonon 1.3, with our own scripts for the force constants", "known_error": "In our test of r²SCAN near 300 K on 44 crystals that are bonded in three dimensions, it lay typically 13% above single crystals' measured values and 50% above polycrystals', and one in ten was off by a factor of 2."}, "notes": ["The conductivity is a mean over directions, for the perfect lattice as it is at 0 K, whether or not that survives to this temperature.", "The force constants were fitted to the forces in 108 randomly displaced supercells, with Born charges found by perturbation theory with r²SCAN.", "The strongest bonds set the cubic forces' share, which says little of a loosely held atom.", "The carriers' medians are weighted by the heat that each mode carries, and that of the free path needn't be the product of the other two. These medians follow whichever modes still carry the heat, so more scattering can raise them.", "Branches are counted from the lowest at each wavevector.", "The phonons' mesh has 1,445 wavevectors, and a listed mode's share of the heat is that of all its equivalent wavevectors together. The modes nearest Γ also stand for the longer waves that the mesh misses, so their shares, and those of the lowest frequencies, depend on the mesh.", "Tunnelling between branches is in the conductivity, and is left out of the shares of the heat and of the medians.", "The grains' walls are taken to scatter every phonon. The values by axis within one grain include tunnelling.", "The crystal is taken as perfectly ordered, and any mixing of its elements on one kind of site, as in a solid solution, would usually lower the conductivity, and greatly if their masses differ widely.", "An element's sites are numbered in the order in which the structure lists them.", "Wavevectors q are in the reciprocal axes of the conventional cell.", "The remaining notes are on the crystal's structure and ground state.", "r²SCAN puts Cu's and Ag's filled d levels too high, so such a compound's gap is typically 0.8 to 1.5 eV too narrow, and can close."], "values": {"conductivity_W_per_m_K": 20, "conductivity_by_axis_W_per_m_K": {"a": 18, "b": 18, "c": 23}, "isotopically_pure_conductivity_W_per_m_K": 20, "conductivity_in_100_nm_grains_W_per_m_K": 13, "conductivity_by_axis_within_one_100_nm_grain_W_per_m_K": {"a": 14, "b": 14, "c": 11}, "frequency_below_which_heat_is_carried_in_100_nm_grains_cm-1": {"50%": 145, "90%": 339}, "percent_of_heat_by_the_lowest_three_branches_in_100_nm_grains": 18, "lattice_thermal_diffusivity_mm2_per_s": 7.5, "isochoric_heat_capacity_MJ_per_m3_K": 2.6, "heat_carriers": {"median_free_path_nm": 32, "median_speed_km_per_s": 4.4, "median_lifetime_ps": 8.5, "percent_of_heat_capacity_that_carries_half_the_heat": 3.2}, "frequency_below_which_heat_is_carried_cm-1": {"50%": 104, "90%": 290}, "percent_of_heat_by_frequency_cm-1": {"0 to 50": 23, "50 to 100": 25, "100 to 150": 16, "150 to 200": 12, "200 to 250": 7, "250 to 300": 7, "300 to 350": 3, "350 to 400": 2, "over 400": 4}, "percent_of_heat_by_branch": {"1": 9, "2": 12, "3": 6, "4": 5, "5": 12, "6": 11, "7 to 24": 44}, "modes_that_carry_the_most_heat": [{"branch": 5, "at": "q = (0, 0, 1/5)", "equivalent_wavevectors": 2, "frequency_cm-1": 46, "speed_km_per_s": 8.4, "lifetime_ps": 85, "percent_of_heat": 2.5}, {"branch": 1, "at": "q = (1/17, 0, 0)", "equivalent_wavevectors": 6, "frequency_cm-1": 12, "speed_km_per_s": 1.8, "lifetime_ps": 430, "percent_of_heat": 2.4}, {"branch": 2, "at": "q = (1/17, 1/17, 1/5)", "equivalent_wavevectors": 12, "frequency_cm-1": 45, "speed_km_per_s": 5.2, "lifetime_ps": 32, "percent_of_heat": 1.9}, {"branch": 4, "at": "q = (1/17, 0, 1/5)", "equivalent_wavevectors": 6, "frequency_cm-1": 50, "speed_km_per_s": 6.0, "lifetime_ps": 37, "percent_of_heat": 1.9}, {"branch": 5, "at": "q = (1/17, 1/17, 2/5)", "equivalent_wavevectors": 12, "frequency_cm-1": 90, "speed_km_per_s": 6.5, "lifetime_ps": 21, "percent_of_heat": 1.8}, {"branch": 1, "at": "q = (0, 0, 1/5)", "equivalent_wavevectors": 2, "frequency_cm-1": 9, "speed_km_per_s": 1.6, "lifetime_ps": 1400, "percent_of_heat": 1.5}, {"branch": 2, "at": "q = (0, 0, 1/5)", "equivalent_wavevectors": 2, "frequency_cm-1": 9, "speed_km_per_s": 1.6, "lifetime_ps": 1400, "percent_of_heat": 1.5}, {"branch": 3, "at": "q = (0, 1/17, 1/5)", "equivalent_wavevectors": 6, "frequency_cm-1": 50, "speed_km_per_s": 5.4, "lifetime_ps": 30, "percent_of_heat": 1.3}], "heat_capacity_weighted_anharmonic_linewidth_percent_of_frequency": 1.6, "cubic_forces_at_classical_thermal_displacements_percent_of_harmonic": 16, "four_phonon_percent_of_heat_carrying_phonons_scattering": 13, "tunnelling_percent_of_conductivity": 1}, "structure": {"cell": {"a": 3.038, "c": 12.392}, "sites": [["Ag", "2d", "1/3", "2/3", 0.2564], ["Sc", "1a", 0, 0, 0], ["Al", "1b", 0, 0, 0.5], ["O", "2d", "1/3", "2/3", 0.0883], ["O", "2d", "1/3", "2/3", 0.4262]], "relaxed_in": "r²SCAN", "starting_structure": "a calculated one from the Open Quantum Materials Database"}, "ground_state": {"method": "r²SCAN", "program": "dft", "energy_above_hull_meV_per_atom": 67, "magnetic_order": "none"}, "notes_on_the_results": {"notes": ["The conductivity would be 30% higher without four-phonon scattering, and 1% lower in the relaxation-time approximation. The rise without four-phonon scattering is more than those collisions' share suggests, partly since it rests on modes with little other scattering, which are sampled coarsely.", "Our own correction for the longest sound waves, which phono3py's mesh samples poorly, gives 5% of the conductivity.", "By the fitted force constants, the lowest optical mode at Γ is 42 cm⁻¹, moving the atoms mostly perpendicular to c, with 45% of its kinetic energy on O (24% on O1 and 21% on O2), 35% on Sc and 19% on Al; and the lowest mode of the waves that double the cell, at A, is 22 cm⁻¹, moving the atoms mostly perpendicular to c, with 44% of its kinetic energy on Ag, 33% on Sc and 23% on O (23% on O1). Under 40 cm⁻¹ the fit can be off by tens of cm⁻¹, and can hide a weak instability. A mode can be low because its atoms are heavy, so these shares needn't show which atom is held most loosely.", "A separate calculation of its harmonic spectrum, by frozen waves, found no imaginary mode at its own wavevectors."]}, "run_times": {"this_property": ["Drawing of randomly displaced supercells: 1 s on 4 vCPUs (Intel Xeon).", "r²SCAN single point, 110 runs: from 4 s (24 atoms, 8 k-points) to 15 s (40 atoms, 6 k-points) on 4 vCPUs (AMD EPYC), summing to 16 min.", "r²SCAN single point, 2 runs (40 atoms, 24 k-points): 15 to 17 s each on 16 vCPUs (AMD EPYC).", "r²SCAN DFPT permittivity and Born charges with their ground state (8 atoms, 225 k-points, further k-points of its own for the field's response): 10 s on 16 vCPUs (AMD EPYC).", "phono3py and FourPhonon, phonon Boltzmann transport with three-phonon scattering and randomly sampled four-phonon processes, after a fit of force constants to given forces (8 atoms, 1,445 three-phonon q-points): 6.9 min on 16 vCPUs (AMD EPYC).", "Together these used 3.1 vCPU-hours."]}}